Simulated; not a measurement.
{"formula": "ScZr3Al2", "space_group": "Pnma", "property": "plasma frequency and Fermi velocity", "method": {"name": "r²SCAN", "program": "The DFT code and BoltzTraP2 26.3.1", "known_error": "In our tests on 28 metals, its plasma frequencies missed the measured ones by 13% in the median and were mostly too high, most of all in the magnets Fe and FeSn, at 1.7 and 2.6 times the measured."}, "notes": ["BoltzTraP2 interpolated the bands from 1358 irreducible k-points. The sums over the Fermi surface are at 300 K, without spin–orbit coupling. The plasma frequency is Drude's, unscreened. All electrons are taken to have one mean free path λ, which isn't calculated. Correlations that make electrons heavier are left out."], "values": {"plasma_frequency_eV": 2.06, "rms_fermi_velocity_1e5_m_per_s": 2.23, "resistivity_times_mean_free_path_1e-16_ohm_m2": 29.8, "lowest_plasma_frequency_eV": 1.33, "highest_plasma_frequency_eV": 2.87, "resistivity_times_mean_free_path_along_best_axis_1e-16_ohm_m2": 18.6, "resistivity_times_mean_free_path_along_worst_axis_1e-16_ohm_m2": 52.7}, "structure": {"cell": {"a": 10.393, "b": 3.188, "c": 15.132}, "sites": [["Sc", "4c", 0.0453, 0.25, 0.0927], ["Zr", "4c", 0.0239, 0.25, 0.4131], ["Zr", "4c", 0.2202, 0.25, 0.9222], ["Zr", "4c", 0.337, 0.25, 0.2484], ["Al", "4c", 0.2112, 0.25, 0.5796], ["Al", "4c", 0.4027, 0.25, 0.7565]], "relaxed_in": "r²SCAN", "starting_structure": "a calculated one from the Alexandria database"}, "ground_state": {"method": "r²SCAN", "program": "dft", "energy_above_hull_meV_per_atom": 85, "magnetic_order": "none", "kind_of_order_is_decided_in_this_method": false}, "notes_on_the_results": {"notes": ["The plasma frequency is 2.87 eV along b, 1.66 along a and 1.33 along c, with a root mean square of 2.06. On their own k-mesh, these sums have 0.69 states per eV and atom at the Fermi level.", "The resistivity times λ is 18.6 × 10⁻¹⁶ Ω m² along b, 35.7 along a and 52.7 along c, with a harmonic mean of 29.8."]}, "run_times": {"this_property": ["r²SCAN single point with band energies, 10 runs (24 atoms, 96 k-points): from 21 s (bands at 46 k-points) to 4.2 min (bands at 679 k-points) on 16 vCPUs, summing to 17 min.", "BoltzTraP2, band interpolation and Boltzmann transport, 5 runs (24 atoms): from 3 s (15 bands, 46 irreducible k-points) to 15 s (17 bands, 1,358 irreducible k-points) on 4 vCPUs (AMD EPYC), summing to 31 s.", "Together these used 4.7 vCPU-hours."]}}